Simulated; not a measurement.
{"formula": "Rb6BaI8", "space_group": "Fm-3m", "property": "band gap", "method": {"name": "HSE06, without phonons or spin–orbit coupling, but for the values that name the coupling", "program": "dft"}, "notes": ["The change that spin–orbit coupling makes to the gap is from HSE06 made self-consistent with it."], "structure": {"cell": {"a": 14.595}, "sites": [["Rb", "24d", 0, 0.25, 0.25], ["Ba", "4a", 0, 0, 0], ["I", "8c", 0.25, 0.25, 0.25], ["I", "24e", 0.2358, 0, 0]], "relaxed_in": "r²SCAN+rVV10", "starting_structure": "a calculated one from the Alexandria database"}, "values": {"band_gap_eV": 5.05, "gap_type": "direct", "valence_top_at": "Γ", "conduction_bottom_at": "Γ", "least_direct_gap_eV": 5.05, "band_gap_with_spin_orbit_eV": 4.71, "least_direct_gap_with_spin_orbit_eV": 4.71}, "ground_state": {"method": "r²SCAN+rVV10", "program": "dft", "energy_above_hull_meV_per_atom": 27, "band_gap_eV": 4.57, "band_gap_with_spin_orbit_eV": 4.26, "magnetic_order": "none"}, "notes_on_the_results": {"on_the_method": {"known_error": "In our tests on ten ionic halides to which it gave 4 to 6 eV, HSE06 was 1.1 to 2.6 eV narrower than the measured band gap."}}, "run_times": {"this_property": ["HSE06 single point with band energies (15 atoms, 2×2×2 k-mesh, bands at 1 k-point): 10 s on 16 vCPUs (Intel Xeon).", "HSE06 single point (15 atoms, 2×2×2 k-mesh): 16 s on 16 vCPUs (Intel Xeon).", "HSE06+SOC single point (15 atoms, 2×2×2 k-mesh): 64 s on 32 vCPUs (Intel Xeon).", "Together these used 41 vCPU-minutes."]}}